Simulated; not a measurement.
{"formula": "Y3GeO7", "space_group": "C222_1", "property": "dielectric response", "method": {"name": "r²SCAN finite displacements for the vibrations and the Born charges, by forces and Berry phases, and HSE06 perturbation theory for the electronic permittivity, at 0 K, in its magnetic order", "program": "dft", "known_error": "In our tests of this method on magnetic insulators in which HSE06 gave a value, most of them with a U, the electronic permittivity was typically 5% from the measured one (12 crystals, whose mean errors reached 10%), and the static one typically 7% (15, many measured at room temperature, whose mean errors reached 21%)."}, "notes": ["Perturbation theory here doesn't take r²SCAN with spin, so the electronic permittivity is HSE06's, on the same structure.", "The indices and the reflectance, at normal incidence, hold well below the gap and above the vibrations, and the polarisability is by Clausius and Mossotti's relation. A single permittivity is a mean over directions, and the single index and the reflectance follow from the mean electronic permittivity. The principal indices are listed lowest first, and the birefringence is their spread.", "Tensors have x along a and y in the plane of a and b, and a Born tensor is that of the atom at its site's listed position, with a row for each direction of the field. An element's sites are numbered in the structure's order.", "The listed frequencies are harmonic, at Γ and transverse, with each degenerate set given once. Stability away from Γ wasn't calculated.", "The static permittivity is for a cell that keeps its shape, so it leaves out any part from a piezoelectric strain.", "The remaining notes are on the crystal's structure and ground state.", "Where the moments lie on non-metals, the gap in r²SCAN can be far narrower than a hybrid functional's.", "r²SCAN can choose the wrong magnetic order, or give one to a crystal that really has none."], "caution": "Some of these results are doubtful; see the notes after them.", "structure": {"cell": {"a": 7.468, "b": 10.108, "c": 7.345}, "sites": [["Y", "4a", 0.0271, 0, 0], ["Y", "8c", 0.2289, 0.272, 0.7549], ["Ge", "4a", 0.4863, 0, 0], ["O", "4b", 0, 0.134, 0.25], ["O", "4b", 0, 0.5609, 0.25], ["O", "4b", 0, 0.8625, 0.25], ["O", "8c", 0.189, 0.3874, 0.0317], ["O", "8c", 0.1964, 0.3749, 0.4744]], "relaxed_in": "r²SCAN", "starting_structure": "a calculated one from the Alexandria database"}, "values": {"static_permittivity": 17.9, "electronic_permittivity": 4.59, "ionic_permittivity": 13.3, "refractive_index": 2.14, "principal_refractive_indices": [1.959, 1.959, 2.467], "birefringence": 0.507, "reflectance_below_the_gap": 0.132, "electronic_polarisability_Å3_per_formula_unit": 18.0, "static_permittivity_tensor": [[20.6, 0, 0], [0, 18.6, 0], [0, 0, 14.6]], "electronic_permittivity_tensor": [[3.84, 0, 0], [0, 6.08, 0], [0, 0, 3.84]], "born_charges_e": [{"site": "Y1", "mean": 3.64, "tensor": [[3.56, 0, 0], [0, 3.1, 0.45], [0, 0.05, 4.27]]}, {"site": "Y2", "mean": 4.06, "tensor": [[3.79, 0.32, 0.29], [-0.26, 4.89, 1.62], [0.05, -0.21, 3.52]]}, {"site": "Ge", "mean": 3.43, "tensor": [[4.5, 0, 0], [0, 1.77, 0.88], [0, 1.02, 4.02]]}, {"site": "O1", "mean": -2.66, "tensor": [[-2.93, 0, 0.2], [0, -2.53, 0], [0.23, 0, -2.53]]}, {"site": "O2", "mean": -2.04, "tensor": [[-1.86, 0, 0.03], [0, -1.56, 0], [-0.11, 0, -2.7]]}, {"site": "O3", "mean": -2.7, "tensor": [[-2.62, 0, 0.22], [0, -2.98, 0], [0.08, 0, -2.48]]}, {"site": "O4", "mean": -1.42, "tensor": [[-1.72, 0.03, -0.04], [0.11, -0.92, -0.52], [-0.12, -0.11, -1.63]]}, {"site": "O5", "mean": -2.48, "tensor": [[-2.39, 0.44, 0.16], [1.08, -2.87, 0.07], [0.26, -0.2, -2.18]]}], "infrared_active_frequencies_cm-1": [94, 94, 95, 132, 147, 154, 158, 167, 178, 186, 198, 208, 211, 220, 236, 244, 248, 262, 269, 271, 285, 301, 322, 334, 339, 345, 357, 364, 376, 377, 397, 410, 415, 438, 445, 448, 476, 489, 498, 503, 509, 510, 521, 537, 590, 603, 622, 650, 720], "permittivity_that_each_adds": [1.68, 0.12, 0.02, 0.0, 0.0, 0.49, 1.5, 0.0, 0.01, 1.05, 0.02, 0.67, 0.03, 0.11, 0.27, 0.08, 0.42, 0.01, 0.01, 0.3, 0.17, 1.93, 0.23, 0.21, 1.16, 0.42, 0.05, 0.37, 0.0, 0.4, 0.0, 0.49, 0.22, 0.0, 0.28, 0.0, 0.22, 0.01, 0.0, 0.03, 0.05, 0.03, 0.05, 0.02, 0.02, 0.09, 0.03, 0.01, 0.01], "other_optical_frequencies_cm-1": [102, 130, 175, 208, 248, 288, 320, 363, 389, 402, 480, 557, 565, 668], "highest_polar_longitudinal_frequency_cm-1": 733}, "ground_state": {"method": "r²SCAN", "program": "dft", "energy_above_hull_meV_per_atom": 92, "magnetic_order": "ferromagnetic", "kind_of_order_is_decided_in_this_method": false}, "notes_on_the_results": {"notes": ["Of the 13.3 that the ions add to the mean permittivity, 1.93 comes from the vibration at 301 cm⁻¹ (kinetic energy 82% O and 14% Y), 1.68 from that at 94 cm⁻¹ (87% Y) and 1.50 from that at 158 cm⁻¹ (50% Y and 43% O). The polar vibrations' mean frequency, weighted by what each adds and taken over inverse squares, is 180 cm⁻¹.", "The lowest optical vibration's kinetic energy is 87% Y, and the highest one's 99% O.", "Where the gap without exact exchange is narrow or closed, as it is here, HSE06's electronic permittivity can be far off.", "A comparison in PBEsol, on the crystal relaxed again, gave no result. In PBEsol the crystal has no gap, so it screens a steady field completely. That relaxation, and any run in PBEsol with phonons or Berry phases, count in this record's times, but not in its values.", "The remaining notes are on the crystal's structure and ground state.", "The magnetic order is undecided, since the lowest states are too close to rank with confidence.", "The gap depends on the order: in r²SCAN and on the same k-points, another state, with opposed spins and no net moment, has a gap that is 0.09 eV wider."]}, "run_times": {"this_property": ["r²SCAN finite-difference Γ-point phonons with their ground state (22 atoms, 144 k-points, spin-polarised): 1.9 min on one H100 GPU.", "r²SCAN single point with Berry-phase polarisation, 19 runs (22 atoms, 180 k-points, spin-polarised): 11 to 24 s each on one H100 GPU, summing to 5.6 min.", "r²SCAN single point with Berry-phase polarisation, 18 runs (22 atoms, 180 k-points, spin-polarised): 76 s to 3.7 min each on 16 vCPUs, summing to 40 min.", "HSE06 single point (22 atoms, 36 k-points, spin-polarised): 87 s on 16 vCPUs (AMD EPYC).", "HSE06 DFPT permittivity and Born charges with their ground state (22 atoms, 36 k-points, 144-point k-mesh for the field's response in a reduced basis, 2×2×2 k-mesh for the exact exchange in that response, spin-polarised): 90 min on 32 vCPUs (Intel Xeon).", "PBEsol single point (22 atoms, 36 k-points, spin-polarised): 14 s on 4 vCPUs (AMD EPYC).", "PBEsol relaxation, 2 runs (22 atoms, 144 k-points, spin-polarised): 2.0 min (11 steps) and 3.0 min (9 steps) on 4 vCPUs.", "PBEsol relaxation (22 atoms, 144 k-points, spin-polarised, 5 steps): 37 s on 16 vCPUs (AMD EPYC).", "PBEsol relaxation (22 atoms, 384 k-points, spin-polarised, 3 steps): 5 s on one H100 GPU.", "PBEsol single point with band energies, 3 runs (22 atoms, 384 k-points, spin-polarised): from 81 s (bands at 16 k-points) to 2.4 min (bands at 11 k-points) on 4 vCPUs, summing to 6.0 min.", "Together these used 60 vCPU-hours and 7.6 min of an H100."]}}